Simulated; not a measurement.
{"material": "amorphous Si₈₆B₇Zn₇ oxide", "nominal_atomic_percent": {"B": 2.42, "O": 65.46, "Si": 29.71, "Zn": 2.42}, "how_its_cells_were_made": "The learned potential PET-MAD-S 1.6 cooled 6 melts of about 100 atoms (starting temperature 4400 to 4500 K) at 120 K/ps, with its pressure corrected to DFT's, to 45% of their starting temperature, and then to 300 K in a few ps. VASP, in r²SCAN+rVV10 without spin, then relaxed each glass's atoms and volume at 0 K. Springs kept the hot anions from pairing. So fast a quench leaves more disorder than a real glass has, and the composition may really crystallise or unmix.", "cell": "Number 6 of 6. One cell's values scatter about the glass's.", "atoms_in_the_cell": {"B": 2, "O": 66, "Si": 30, "Zn": 3}, "structure": {"method": "A learned potential's quench, last relaxed in r²SCAN+rVV10 by our DFT code.", "cubic_cell_side_angstrom": 11.347, "positions_angstrom": {"B": [[9.41, 5.59, 5.63], [7.8, 2.21, 8.53]], "O": [[4.74, 10.56, 4.98], [3.9, 6.0, 1.87], [0.5, 8.5, 3.8], [7.98, 3.01, 4.75], [3.59, 10.09, 7.33], [2.64, 7.71, 0.35], [7.32, 8.2, 4.81], [5.23, 8.08, 0.92], [8.14, 5.99, 5.91], [4.7, 3.01, 10.89], [3.48, 1.04, 0.63], [5.93, 1.5, 5.43], [7.33, 10.83, 4.57], [5.48, 3.85, 2.09], [9.08, 1.92, 8.85], [10.14, 4.43, 0.71], [3.47, 8.27, 5.35], [0.37, 8.75, 10.82], [7.0, 9.25, 2.5], [1.41, 1.65, 5.04], [5.88, 4.48, 9.2], [11.34, 3.56, 9.29], [1.04, 5.62, 8.21], [9.05, 8.64, 11.13], [8.99, 8.23, 6.98], [4.46, 2.17, 8.43], [3.0, 7.58, 7.8], [10.1, 5.96, 9.49], [1.53, 6.5, 5.8], [2.61, 0.34, 3.0], [7.78, 3.12, 0.84], [9.36, 9.45, 3.83], [0.11, 11.1, 3.68], [3.68, 4.37, 3.88], [6.83, 2.07, 9.5], [9.05, 11.09, 10.31], [2.18, 10.18, 0.88], [6.3, 10.86, 7.09], [9.91, 1.86, 0.18], [2.12, 2.52, 10.34], [6.41, 7.72, 7.17], [9.6, 2.9, 2.7], [7.46, 2.67, 7.28], [5.74, 4.02, 5.66], [2.97, 3.53, 1.39], [4.46, 6.18, 10.62], [1.54, 2.03, 7.73], [0.03, 0.98, 9.6], [4.98, 8.78, 9.13], [0.78, 3.95, 6.1], [10.42, 5.89, 6.52], [9.75, 4.9, 4.51], [7.54, 9.31, 9.11], [6.79, 10.11, 0.11], [3.97, 5.76, 6.12], [4.7, 10.45, 1.81], [10.66, 9.6, 1.65], [2.1, 10.52, 5.28], [0.88, 5.46, 10.93], [3.28, 3.17, 6.12], [2.56, 9.47, 9.68], [6.8, 6.9, 9.58], [6.71, 5.41, 0.33], [10.61, 7.0, 1.11], [0.81, 5.33, 2.31], [7.78, 4.83, 2.77]], "Si": [[9.83, 1.13, 10.08], [3.25, 11.15, 1.61], [5.43, 2.93, 9.45], [5.92, 9.49, 1.34], [1.76, 2.65, 6.25], [5.97, 5.7, 10.26], [6.44, 8.21, 8.71], [7.74, 7.57, 6.23], [8.77, 3.9, 3.68], [1.54, 0.25, 4.22], [3.49, 9.86, 5.7], [3.97, 4.43, 2.29], [9.39, 3.06, 1.09], [3.51, 8.94, 8.5], [4.06, 7.0, 0.61], [10.86, 9.64, 3.26], [6.12, 11.23, 5.54], [10.48, 8.49, 0.5], [0.97, 2.26, 9.23], [7.77, 9.44, 3.9], [3.27, 2.54, 0.13], [6.79, 2.81, 5.81], [11.32, 5.53, 0.95], [8.1, 9.82, 10.53], [3.02, 7.02, 6.27], [1.94, 9.04, 11.11], [0.14, 5.16, 9.51], [6.9, 4.32, 1.49], [4.18, 4.31, 5.42], [0.63, 5.44, 6.66]], "Zn": [[9.61, 7.15, 8.27], [0.73, 6.81, 3.32], [5.09, 0.56, 7.92]]}}, "density": {"method": "The volume that VASP's r²SCAN+rVV10 gave after the learned potential's quench.", "known_error": "It was 4% from the measured density (root mean square) in 45 oxide glasses and dense films.", "g_per_cm3": 2.41}, "thermal_conductivity": {"method": "Calculated by the harmonic theory of Allen and Feldman, in r²SCAN+rVV10 without spin, by our plane-wave PAW DFT code. That relaxed the cell's atoms again at its volume, to 0.003 eV/Å, and found its force constants by perturbation theory, at 500 eV and Γ. They were interpolated to 4×4×4 wavevectors, with the long-ranged forces of the Born charges. A mode's diffusivity sums its couplings to the others by the heat flux, and we gave that sum's delta function a Gaussian's standard deviation of 1.5 meV, which is four spacings of the lower half of the modes. The modes have Bose–Einstein statistics, and the structure is frozen at every temperature. Anharmonicity, the long free paths of sound waves, any electrons' heat and a film's interfaces are left out.", "known_error": "It usually reads low, and it failed its check on films. For about 55 bulk oxide glasses at room temperature, it gave a median 0.8 of the measured value, and 0.65 to 1.1 for eight in ten. About a quarter of those were measured as diffusivities, which we multiplied by our own heat capacities. For 19 oxide and nitride films the median was 0.8 too, but that range was 0.5 to 1.6, and it predicted the changes between one laboratory's films no better than assuming none. In–Zn and In–Ga–Zn oxides read 0.45 to 0.75, and no oxide of Hf or Zr could be checked. Other temperatures are nearly unchecked, and the cold values can be much lower still, as Si₃N₄'s was at 100 K.", "at_300_k_w_per_m_k": 0.952, "along_x_y_and_z_at_300_k_w_per_m_k": [0.858, 0.957, 1.04], "by_temperature_w_per_m_k": {"100 K": 0.48, "150 K": 0.664, "200 K": 0.792, "250 K": 0.883, "300 K": 0.952, "400 K": 1.04, "500 K": 1.1, "600 K": 1.14}}, "dielectric_response": {"method": "Perturbation theory in r²SCAN+rVV10 by our DFT code, on a shifted 2×2×2 mesh, with the ions' part from the harmonic modes at Γ. One soft mode can dominate that part in a cell.", "known_error": "These weren't themselves checked against measurements. In 356 oxide cells both constants were a median 2% above those of a method in VASP, whose static constant erred by about 25% against measured oxides. That one was 1.6 to 1.8 times too high for five of nine films with much La or Zr, and only 0.4 to 0.6 of the four highest measured constants, those of Nb₂O₅, SrTa₂O₆, LaLuO₃ and a bismuth borate.", "electronic_dielectric_constant": 2.23, "static_dielectric_constant": 4.6, "mean_born_charges_e": {"B": 2.16, "O": -1.61, "Si": 3.24, "Zn": 1.68}}, "run_times": ["r²SCAN+rVV10 relaxation, perturbation theory with a field and Allen–Feldman sums in our DFT code (101 atoms): 559 s on 16 vCPUs (AMD EPYC)."]}